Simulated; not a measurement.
{"series": "insertion in a surface bond, as the reaction changes (crystal: 4H-SiC; face: (0001) with bilayer steps; cover of the other sites: H; other atom's group: H; at a surface C atom at a step's edge)", "what_changes": "the reaction", "about": "These values are gathered from the members' own records, and the series may have further members that aren't given here. A pair of members is compared in the methods that have both. The methods disagree on it if two put it in opposite orders, each by more than any stated margin, and it's otherwise too close to tell if one is within that margin. Signs are counted likewise. A percentage is null where the mean size is within the margin. Agreement between methods doesn't show that they're right.", "quantities": [{"quantity": "the barrier from the lowest earlier minimum on the surface to the saddle, in eV", "methods_and_checks": ["Plane-wave PAW DFT on slabs in the DFT code, with no zero-point terms. A learned potential proposed the structures, r²SCAN+rVV10 converged them, and any other method is a single point on those. This sort of step hasn't been checked against measurements. Where 17 of our saddles' energies from the gas were set against experiments, mostly for small molecules on silicon and metals, r²SCAN+rVV10 was off by 0.38 eV on average (70% of their mean size), and too low in 16. On the same structures the error was 0.30 eV (55%) in rev-vdW-DF2, 0.28 eV (51%) in RPBE. RPBE has no dispersion term, so can put a state that dispersion binds, as it does a large adsorbed molecule, far too high. The methods' agreement is therefore also counted without it. A value “on a cluster” is a hybrid's on the slab, corrected to the named method on a cluster that is cut from it, and so isn't independent of that hybrid's."], "members": [{"member": "SiCl₂(g) + CH₃* → CH₂(SiHCl₂)*", "r²SCAN+rVV10": 1.98, "CCSD(T) on a cluster": 2.16, "HSE06-D3(BJ)": 2.17, "rev-vdW-DF2": 2.02, "RPBE": 2.08, "ωB97M-V": 2.39}, {"member": "SiH₂(g) + CH₃* → CH₂(SiH₃)*", "note": "Its own record lists a doubt.", "r²SCAN+rVV10": 1.05, "CCSD(T) on a cluster": 1.24, "HSE06-D3(BJ)": 1.26, "rev-vdW-DF2": 1.04, "RPBE": 1.01, "ωB97M-V": 1.38}], "agreement": {"margin": 0.03, "all methods but CCSD(T) on a cluster and RPBE": {"on_each_member's_sign": {"agree": 2, "disagree": 0}, "on_each_pair's_order": {"agree": 1, "disagree": 0}}, "all methods": {"on_each_member's_sign": {"agree": 2, "disagree": 0}, "on_each_pair's_order": {"agree": 1, "disagree": 0}}, "HSE06-D3(BJ) against r²SCAN+rVV10": {"on_each_member's_sign": {"agree": 2, "disagree": 0}, "on_each_pair's_order": {"agree": 1, "disagree": 0}, "mean_difference": 0.2, "mean_absolute_difference_as_percent_of_the_mean_size": 13.2, "mean_absolute_difference_in_changes_between_members_as_percent_of_their_mean_size": 2.2}, "rev-vdW-DF2 against r²SCAN+rVV10": {"on_each_member's_sign": {"agree": 2, "disagree": 0}, "on_each_pair's_order": {"agree": 1, "disagree": 0}, "mean_difference": 0.015, "mean_absolute_difference_as_percent_of_the_mean_size": 1.7, "mean_absolute_difference_in_changes_between_members_as_percent_of_their_mean_size": 5.4}, "ωB97M-V against r²SCAN+rVV10": {"on_each_member's_sign": {"agree": 2, "disagree": 0}, "on_each_pair's_order": {"agree": 1, "disagree": 0}, "mean_difference": 0.37, "mean_absolute_difference_as_percent_of_the_mean_size": 24.4, "mean_absolute_difference_in_changes_between_members_as_percent_of_their_mean_size": 8.6}, "CCSD(T) on a cluster against r²SCAN+rVV10": {"on_each_member's_sign": {"agree": 2, "disagree": 0}, "on_each_pair's_order": {"agree": 1, "disagree": 0}, "mean_difference": 0.185, "mean_absolute_difference_as_percent_of_the_mean_size": 12.2, "mean_absolute_difference_in_changes_between_members_as_percent_of_their_mean_size": 1.1}, "RPBE against r²SCAN+rVV10": {"on_each_member's_sign": {"agree": 2, "disagree": 0}, "on_each_pair's_order": {"agree": 1, "disagree": 0}, "mean_difference": 0.03, "mean_absolute_difference_as_percent_of_the_mean_size": 4.6, "mean_absolute_difference_in_changes_between_members_as_percent_of_their_mean_size": 15.1}}}, {"quantity": "the largest rise on the whole way from the reactants to the products, any desorption included, in eV", "methods_and_checks": ["Plane-wave PAW DFT on slabs in the DFT code, with no zero-point terms. A learned potential proposed the structures, r²SCAN+rVV10 converged them, and any other method is a single point on those. This sort of step hasn't been checked against measurements. Where 17 of our saddles' energies from the gas were set against experiments, mostly for small molecules on silicon and metals, r²SCAN+rVV10 was off by 0.38 eV on average (70% of their mean size), and too low in 16. On the same structures the error was 0.30 eV (55%) in rev-vdW-DF2, 0.28 eV (51%) in RPBE. RPBE has no dispersion term, so can put a state that dispersion binds, as it does a large adsorbed molecule, far too high. The methods' agreement is therefore also counted without it. A value “on a cluster” is a hybrid's on the slab, corrected to the named method on a cluster that is cut from it, and so isn't independent of that hybrid's."], "members": [{"member": "SiCl₂(g) + CH₃* → CH₂(SiHCl₂)*", "r²SCAN+rVV10": 1.98, "CCSD(T) on a cluster": 2.16, "HSE06-D3(BJ)": 2.17, "rev-vdW-DF2": 2.02, "RPBE": 2.17, "ωB97M-V": 2.39}, {"member": "SiH₂(g) + CH₃* → CH₂(SiH₃)*", "note": "Its own record lists a doubt.", "r²SCAN+rVV10": 1.05, "CCSD(T) on a cluster": 1.24, "HSE06-D3(BJ)": 1.26, "rev-vdW-DF2": 1.04, "RPBE": 1.01, "ωB97M-V": 1.38}], "agreement": {"margin": 0.03, "all methods but CCSD(T) on a cluster and RPBE": {"on_each_member's_sign": {"agree": 2, "disagree": 0}, "on_each_pair's_order": {"agree": 1, "disagree": 0}}, "all methods": {"on_each_member's_sign": {"agree": 2, "disagree": 0}, "on_each_pair's_order": {"agree": 1, "disagree": 0}}, "HSE06-D3(BJ) against r²SCAN+rVV10": {"on_each_member's_sign": {"agree": 2, "disagree": 0}, "on_each_pair's_order": {"agree": 1, "disagree": 0}, "mean_difference": 0.2, "mean_absolute_difference_as_percent_of_the_mean_size": 13.2, "mean_absolute_difference_in_changes_between_members_as_percent_of_their_mean_size": 2.2}, "rev-vdW-DF2 against r²SCAN+rVV10": {"on_each_member's_sign": {"agree": 2, "disagree": 0}, "on_each_pair's_order": {"agree": 1, "disagree": 0}, "mean_difference": 0.015, "mean_absolute_difference_as_percent_of_the_mean_size": 1.7, "mean_absolute_difference_in_changes_between_members_as_percent_of_their_mean_size": 5.4}, "ωB97M-V against r²SCAN+rVV10": {"on_each_member's_sign": {"agree": 2, "disagree": 0}, "on_each_pair's_order": {"agree": 1, "disagree": 0}, "mean_difference": 0.37, "mean_absolute_difference_as_percent_of_the_mean_size": 24.4, "mean_absolute_difference_in_changes_between_members_as_percent_of_their_mean_size": 8.6}, "CCSD(T) on a cluster against r²SCAN+rVV10": {"on_each_member's_sign": {"agree": 2, "disagree": 0}, "on_each_pair's_order": {"agree": 1, "disagree": 0}, "mean_difference": 0.185, "mean_absolute_difference_as_percent_of_the_mean_size": 12.2, "mean_absolute_difference_in_changes_between_members_as_percent_of_their_mean_size": 1.1}, "RPBE against r²SCAN+rVV10": {"on_each_member's_sign": {"agree": 2, "disagree": 0}, "on_each_pair's_order": {"agree": 1, "disagree": 0}, "mean_difference": 0.075, "mean_absolute_difference_as_percent_of_the_mean_size": 7.6, "mean_absolute_difference_in_changes_between_members_as_percent_of_their_mean_size": 24.7}}}, {"quantity": "the saddle's energy from the gas, in eV", "methods_and_checks": ["Plane-wave PAW DFT on slabs in the DFT code, with no zero-point terms. A learned potential proposed the structures, r²SCAN+rVV10 converged them, and any other method is a single point on those. This sort of step hasn't been checked against measurements. Where 17 of our saddles' energies from the gas were set against experiments, mostly for small molecules on silicon and metals, r²SCAN+rVV10 was off by 0.38 eV on average (70% of their mean size), and too low in 16. On the same structures the error was 0.30 eV (55%) in rev-vdW-DF2, 0.28 eV (51%) in RPBE. RPBE has no dispersion term, so can put a state that dispersion binds, as it does a large adsorbed molecule, far too high. The methods' agreement is therefore also counted without it. A value “on a cluster” is a hybrid's on the slab, corrected to the named method on a cluster that is cut from it, and so isn't independent of that hybrid's."], "members": [{"member": "SiCl₂(g) + CH₃* → CH₂(SiHCl₂)*", "r²SCAN+rVV10": 1.47, "CCSD(T) on a cluster": 1.74, "HSE06-D3(BJ)": 1.54, "rev-vdW-DF2": 1.56, "RPBE": 2.17, "ωB97M-V": 1.97}, {"member": "SiH₂(g) + CH₃* → CH₂(SiH₃)*", "note": "Its own record lists a doubt.", "r²SCAN+rVV10": 0.27, "CCSD(T) on a cluster": 0.65, "HSE06-D3(BJ)": 0.36, "rev-vdW-DF2": 0.31, "RPBE": 0.73, "ωB97M-V": 0.75}], "agreement": {"margin": 0.03, "all methods but CCSD(T) on a cluster and RPBE": {"on_each_member's_sign": {"agree": 2, "disagree": 0}, "on_each_pair's_order": {"agree": 1, "disagree": 0}}, "all methods": {"on_each_member's_sign": {"agree": 2, "disagree": 0}, "on_each_pair's_order": {"agree": 1, "disagree": 0}}, "HSE06-D3(BJ) against r²SCAN+rVV10": {"on_each_member's_sign": {"agree": 2, "disagree": 0}, "on_each_pair's_order": {"agree": 1, "disagree": 0}, "mean_difference": 0.08, "mean_absolute_difference_as_percent_of_the_mean_size": 9.2, "mean_absolute_difference_in_changes_between_members_as_percent_of_their_mean_size": 1.7}, "rev-vdW-DF2 against r²SCAN+rVV10": {"on_each_member's_sign": {"agree": 2, "disagree": 0}, "on_each_pair's_order": {"agree": 1, "disagree": 0}, "mean_difference": 0.065, "mean_absolute_difference_as_percent_of_the_mean_size": 7.5, "mean_absolute_difference_in_changes_between_members_as_percent_of_their_mean_size": 4.2}, "ωB97M-V against r²SCAN+rVV10": {"on_each_member's_sign": {"agree": 2, "disagree": 0}, "on_each_pair's_order": {"agree": 1, "disagree": 0}, "mean_difference": 0.49, "mean_absolute_difference_as_percent_of_the_mean_size": 56.3, "mean_absolute_difference_in_changes_between_members_as_percent_of_their_mean_size": 1.7}, "CCSD(T) on a cluster against r²SCAN+rVV10": {"on_each_member's_sign": {"agree": 2, "disagree": 0}, "on_each_pair's_order": {"agree": 1, "disagree": 0}, "mean_difference": 0.325, "mean_absolute_difference_as_percent_of_the_mean_size": 37.4, "mean_absolute_difference_in_changes_between_members_as_percent_of_their_mean_size": 9.2}, "RPBE against r²SCAN+rVV10": {"on_each_member's_sign": {"agree": 2, "disagree": 0}, "on_each_pair's_order": {"agree": 1, "disagree": 0}, "mean_difference": 0.58, "mean_absolute_difference_as_percent_of_the_mean_size": 66.7, "mean_absolute_difference_in_changes_between_members_as_percent_of_their_mean_size": 20.0}}}, {"quantity": "the adsorption energy, in eV", "methods_and_checks": ["Plane-wave PAW DFT on slabs in the DFT code, with no zero-point terms. A learned potential proposed the structures, r²SCAN+rVV10 converged them, and any other method is a single point on those. This sort of step hasn't been checked against measurements. Where 17 of our saddles' energies from the gas were set against experiments, mostly for small molecules on silicon and metals, r²SCAN+rVV10 was off by 0.38 eV on average (70% of their mean size), and too low in 16. On the same structures the error was 0.30 eV (55%) in rev-vdW-DF2, 0.28 eV (51%) in RPBE. RPBE has no dispersion term, so can put a state that dispersion binds, as it does a large adsorbed molecule, far too high. The methods' agreement is therefore also counted without it. A value “on a cluster” is a hybrid's on the slab, corrected to the named method on a cluster that is cut from it, and so isn't independent of that hybrid's."], "members": [{"member": "SiCl₂(g) + CH₃* → CH₂(SiHCl₂)*", "r²SCAN+rVV10": -0.51, "CCSD(T) on a cluster": -0.42, "HSE06-D3(BJ)": -0.64, "rev-vdW-DF2": -0.46, "RPBE": 0.09, "ωB97M-V": -0.43}, {"member": "SiH₂(g) + CH₃* → CH₂(SiH₃)*", "note": "Its own record lists a doubt.", "r²SCAN+rVV10": -0.78, "CCSD(T) on a cluster": -0.59, "HSE06-D3(BJ)": -0.91, "rev-vdW-DF2": -0.73, "RPBE": -0.28, "ωB97M-V": -0.63}], "agreement": {"margin": 0.03, "all methods but CCSD(T) on a cluster and RPBE": {"on_each_member's_sign": {"agree": 2, "disagree": 0}, "on_each_pair's_order": {"agree": 1, "disagree": 0}}, "all methods": {"on_each_member's_sign": {"agree": 1, "disagree": 1}, "on_each_pair's_order": {"agree": 1, "disagree": 0}}, "HSE06-D3(BJ) against r²SCAN+rVV10": {"on_each_member's_sign": {"agree": 2, "disagree": 0}, "on_each_pair's_order": {"agree": 1, "disagree": 0}, "mean_difference": -0.13, "mean_absolute_difference_as_percent_of_the_mean_size": 20.2, "mean_absolute_difference_in_changes_between_members_as_percent_of_their_mean_size": 0.0}, "rev-vdW-DF2 against r²SCAN+rVV10": {"on_each_member's_sign": {"agree": 2, "disagree": 0}, "on_each_pair's_order": {"agree": 1, "disagree": 0}, "mean_difference": 0.05, "mean_absolute_difference_as_percent_of_the_mean_size": 7.8, "mean_absolute_difference_in_changes_between_members_as_percent_of_their_mean_size": 0.0}, "ωB97M-V against r²SCAN+rVV10": {"on_each_member's_sign": {"agree": 2, "disagree": 0}, "on_each_pair's_order": {"agree": 1, "disagree": 0}, "mean_difference": 0.115, "mean_absolute_difference_as_percent_of_the_mean_size": 17.8, "mean_absolute_difference_in_changes_between_members_as_percent_of_their_mean_size": 25.9}, "CCSD(T) on a cluster against r²SCAN+rVV10": {"on_each_member's_sign": {"agree": 2, "disagree": 0}, "on_each_pair's_order": {"agree": 1, "disagree": 0}, "mean_difference": 0.14, "mean_absolute_difference_as_percent_of_the_mean_size": 21.7, "mean_absolute_difference_in_changes_between_members_as_percent_of_their_mean_size": 37.0}, "RPBE against r²SCAN+rVV10": {"on_each_member's_sign": {"agree": 1, "disagree": 1}, "on_each_pair's_order": {"agree": 1, "disagree": 0}, "mean_difference": 0.55, "mean_absolute_difference_as_percent_of_the_mean_size": 85.3, "mean_absolute_difference_in_changes_between_members_as_percent_of_their_mean_size": 37.0}}}, {"quantity": "the reaction energy, in eV", "methods_and_checks": ["Plane-wave PAW DFT on slabs in the DFT code, with no zero-point terms. A learned potential proposed the structures, r²SCAN+rVV10 converged them, and any other method is a single point on those. This sort of step hasn't been checked against measurements. Where 17 of our saddles' energies from the gas were set against experiments, mostly for small molecules on silicon and metals, r²SCAN+rVV10 was off by 0.38 eV on average (70% of their mean size), and too low in 16. On the same structures the error was 0.30 eV (55%) in rev-vdW-DF2, 0.28 eV (51%) in RPBE. RPBE has no dispersion term, so can put a state that dispersion binds, as it does a large adsorbed molecule, far too high. The methods' agreement is therefore also counted without it. A value “on a cluster” is a hybrid's on the slab, corrected to the named method on a cluster that is cut from it, and so isn't independent of that hybrid's."], "members": [{"member": "SiCl₂(g) + CH₃* → CH₂(SiHCl₂)*", "r²SCAN+rVV10": -1.62, "CCSD(T) on a cluster": -1.54, "HSE06-D3(BJ)": -1.69, "rev-vdW-DF2": -1.29, "RPBE": -0.72, "ωB97M-V": -1.46}, {"member": "SiH₂(g) + CH₃* → CH₂(SiH₃)*", "note": "Its own record lists a doubt.", "r²SCAN+rVV10": -2.45, "CCSD(T) on a cluster": -2.25, "HSE06-D3(BJ)": -2.46, "rev-vdW-DF2": -2.22, "RPBE": -1.83, "ωB97M-V": -2.25}], "agreement": {"margin": 0.03, "all methods but CCSD(T) on a cluster and RPBE": {"on_each_member's_sign": {"agree": 2, "disagree": 0}, "on_each_pair's_order": {"agree": 1, "disagree": 0}}, "all methods": {"on_each_member's_sign": {"agree": 2, "disagree": 0}, "on_each_pair's_order": {"agree": 1, "disagree": 0}}, "HSE06-D3(BJ) against r²SCAN+rVV10": {"on_each_member's_sign": {"agree": 2, "disagree": 0}, "on_each_pair's_order": {"agree": 1, "disagree": 0}, "mean_difference": -0.04, "mean_absolute_difference_as_percent_of_the_mean_size": 2.0, "mean_absolute_difference_in_changes_between_members_as_percent_of_their_mean_size": 7.2}, "rev-vdW-DF2 against r²SCAN+rVV10": {"on_each_member's_sign": {"agree": 2, "disagree": 0}, "on_each_pair's_order": {"agree": 1, "disagree": 0}, "mean_difference": 0.28, "mean_absolute_difference_as_percent_of_the_mean_size": 13.8, "mean_absolute_difference_in_changes_between_members_as_percent_of_their_mean_size": 12.0}, "ωB97M-V against r²SCAN+rVV10": {"on_each_member's_sign": {"agree": 2, "disagree": 0}, "on_each_pair's_order": {"agree": 1, "disagree": 0}, "mean_difference": 0.18, "mean_absolute_difference_as_percent_of_the_mean_size": 8.8, "mean_absolute_difference_in_changes_between_members_as_percent_of_their_mean_size": 4.8}, "CCSD(T) on a cluster against r²SCAN+rVV10": {"on_each_member's_sign": {"agree": 2, "disagree": 0}, "on_each_pair's_order": {"agree": 1, "disagree": 0}, "mean_difference": 0.14, "mean_absolute_difference_as_percent_of_the_mean_size": 6.9, "mean_absolute_difference_in_changes_between_members_as_percent_of_their_mean_size": 14.5}, "RPBE against r²SCAN+rVV10": {"on_each_member's_sign": {"agree": 2, "disagree": 0}, "on_each_pair's_order": {"agree": 1, "disagree": 0}, "mean_difference": 0.76, "mean_absolute_difference_as_percent_of_the_mean_size": 37.3, "mean_absolute_difference_in_changes_between_members_as_percent_of_their_mean_size": 33.7}}}]}